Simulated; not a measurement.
{"formula": "C14H17N3O5", "space_group": "P-1", "property": "effective masses", "method": {"name": "r²SCAN+rVV10 without spin–orbit coupling or phonons, as the bare bands' conductivity masses, averaged over each edge's carriers at 300 K", "program": "The DFT code and BoltzTraP2 26.3.1"}, "notes": ["A carrier's mass is the harmonic mean over directions.", "The distance to the next band is the least at one k-point, among the states within 0.1 eV of the edge.", "A density-of-states mass gives the effective density of states at 300 K, and can lie under the conductivity mass where a band isn't parabolic.", "Values are capped at 50 mₑ. A heavier mass is only rough, and the interpolation's noise can make it far too light.", "Coordinates of k are in the reciprocal axes of the conventional cell.", "The remaining notes are on the crystal's structure and ground state.", "In a crystal of molecules, the gap in r²SCAN+rVV10 was typically 35 to 45% narrower than by G₀W₀ in our tests."], "values": {"electron_mass_mₑ": 19, "electron_masses_by_direction_mₑ": {"along a": 6.7, "at 3° from the normal to the ac plane": "over 50", "normal to the ab plane": "over 50"}, "electron_density_of_states_mass_mₑ": 11, "effective_density_of_conduction_states_at_300_K_per_cm3": 8.9e+20, "conduction_bottom_at": "zone-boundary point k = (0.5, 0, −0.5)", "distance_to_the_next_conduction_band_eV": 0.01, "hole_mass_mₑ": 29, "hole_masses_by_direction_mₑ": {"at 29° from [101]": 21, "at 12° from [10−1]": 26, "at 18° from b": "over 50"}, "hole_density_of_states_mass_mₑ": 14, "effective_density_of_valence_states_at_300_K_per_cm3": 1.4e+21, "valence_top_at": "zone-boundary point k = (0, 0.5, 0)", "distance_to_the_next_valence_band_eV": 0.04}, "structure": {"cell": {"a": 6.943, "b": 9.333, "c": 10.604, "alpha": 93.57, "beta": 96.92, "gamma": 94.25}, "sites": [["C", "2i", 0.0428, 0.231, 0.4308], ["C", "2i", 0.0468, 0.7995, 0.9943], ["C", "2i", 0.0456, 0.9924, 0.6947], ["C", "2i", 0.0888, 0.0925, 0.3889], ["C", "2i", 0.0812, 0.2795, 0.101], ["C", "2i", 0.1315, 0.5458, 0.8842], ["C", "2i", 0.1659, 0.4035, 0.8222], ["C", "2i", 0.1324, 0.7228, 0.6141], ["C", "2i", 0.224, 0.7469, 0.0339], ["C", "2i", 0.2262, 0.9423, 0.7389], ["C", "2i", 0.2817, 0.0398, 0.4326], ["C", "2i", 0.2682, 0.6166, 0.9786], ["C", "2i", 0.2773, 0.2269, 0.1458], ["C", "2i", 0.4519, 0.6261, 0.3902], ["H", "2i", 0.0179, 0.1008, 0.7261], ["H", "2i", 0.0064, 0.8997, 0.0362], ["H", "2i", 0.075, 0.5882, 0.2961], ["H", "2i", 0.144, 0.3008, 0.4969], ["H", "2i", 0.1771, 0.6181, 0.5857], ["H", "2i", 0.2723, 0.9225, 0.431], ["H", "2i", 0.3383, 0.0855, 0.5282], ["H", "2i", 0.2969, 0.4509, 0.3141], ["H", "2i", 0.3255, 0.8061, 0.1079], ["H", "2i", 0.3323, 0.1191, 0.8519], ["H", "2i", 0.3861, 0.0729, 0.3684], ["H", "2i", 0.4041, 0.5722, 0.0088], ["H", "2i", 0.3968, 0.7674, 0.7294], ["H", "2i", 0.4637, 0.6858, 0.4831], ["H", "2i", 0.4207, 0.4359, 0.6113], ["H", "2i", 0.4843, 0.9738, 0.8565], ["H", "2i", 0.4541, 0.7022, 0.3156], ["O", "2i", 0.0376, 0.3513, 0.7246], ["O", "2i", 0.278, 0.5329, 0.3736], ["O", "2i", 0.3039, 0.3368, 0.859], ["O", "2i", 0.3148, 0.1102, 0.0938], ["O", "2i", 0.388, 0.3039, 0.2322], ["N", "2i", 0.0381, 0.4034, 0.1552], ["N", "2i", 0.2628, 0.8072, 0.6974], ["N", "2i", 0.3636, 0.0214, 0.8164]], "relaxed_in": "r²SCAN+rVV10", "starting_structure": "a measured one from the Crystallography Open Database"}, "ground_state": {"method": "r²SCAN+rVV10", "program": "dft", "energy_above_hull_meV_per_atom": 168, "magnetic_order": "none"}, "notes_on_the_results": {"notes": ["The conduction band comes within 0.02 eV of its bottom at the zone-boundary point k = (0.5, 0, 0) too.", "Electrons, whose edge lies at the zone-boundary point k = (0.5, 0, −0.5): 6.73 mₑ along a, 190 at 3° from the normal to the ac plane and 1200 normal to the ab plane, with a harmonic mean of 19.4. Their band comes within 0.02 eV of that edge at the zone-boundary point k = (0.5, 0, 0), where the gap counts as direct. Their density-of-states mass, with all bands and valleys, is 10.8 mₑ. At the edge's own wavevector, the next band lies 0.16 eV higher. Among the states within 0.1 eV of the edge, that vertical distance falls to about 0.01 eV.", "The valence band comes within 0.02 eV of its top at the zone-boundary point k = (0.5, 0, 0) too.", "Holes, whose edge lies at the zone-boundary point k = (0, 0.5, 0): 20.7 mₑ at 29° from [101], 25.9 at 12° from [10−1] and 60 at 18° from b, with a harmonic mean of 29.0. Their band comes within 0.02 eV of that edge at the zone-boundary point k = (0.5, 0, 0), where the gap counts as direct. Their density-of-states mass, with all bands and valleys, is 14.5 mₑ. At the edge's own wavevector, the next band lies 0.14 eV lower. Among the states within 0.1 eV of the edge, that vertical distance falls to about 0.04 eV.", "The remaining notes are on the crystal's structure and ground state.", "Its volume ends 10% smaller than in the measured structure from which it began. The calculation leaves out thermal and zero-point expansion."], "on_the_method": {"known_error": "We have no test on crystals of molecules or on bands as narrow as its electrons' and holes', whose masses depend strongly on the functional, and whose real carriers often hop as small polarons."}}, "run_times": {"this_property": ["r²SCAN+rVV10 single point with band energies, 4 runs (78 atoms, 18 k-points): from 33 s (bands at 43 k-points) to 1.8 min (bands at 320 k-points) on 16 vCPUs (Intel Xeon), summing to 5.8 min.", "BoltzTraP2, band interpolation and Boltzmann transport (78 atoms, 7 bands, 164 irreducible k-points): 2 s on 4 vCPUs (AMD EPYC).", "Together these used 93 vCPU-minutes."]}}